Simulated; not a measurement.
{"formula": "C3H4AgN3", "space_group": "Pna2_1", "property": "electronic permittivity and Born charges", "method": {"name": "HSE06 perturbation theory, with the ions held, on the structure from r²SCAN+rVV10", "program": "dft", "known_error": "In our tests of HSE06 on 19 crystals without moments, the electronic permittivity was typically 2% from the measured one, and at worst 35% too low, but no tested crystal was molecular or hydrogen-bonded."}, "notes": ["The indices and the reflectance, at normal incidence, hold well below the gap and above the vibrations, and the polarisability is by Clausius and Mossotti's relation. A single permittivity is a mean over directions, and the single index and the reflectance follow from the mean electronic permittivity. The principal indices are listed lowest first, and the birefringence is their spread.", "Tensors have x along a and y in the plane of a and b, and a Born tensor is that of the atom at its site's listed position, with a row for each direction of the field. An element's sites are numbered in the structure's order.", "The structure's stability wasn't tested in HSE06.", "The remaining notes are on the crystal's structure and ground state.", "The gap in r²SCAN+rVV10 is typically 20 to 30% too narrow, by our tests."], "values": {"electronic_permittivity": 3.02, "refractive_index": 1.74, "principal_refractive_indices": [1.614, 1.782, 1.808], "birefringence": 0.194, "reflectance_below_the_gap": 0.072, "electronic_polarisability_Å3_per_formula_unit": 10.3, "electronic_permittivity_tensor": [[3.18, 0, 0], [0, 3.27, 0], [0, 0, 2.6]], "born_charges_e": [{"site": "Ag", "mean": 1.06, "tensor": [[1.22, 0.16, -0.02], [0.07, 1.27, 0.16], [-0.04, 0.14, 0.69]]}, {"site": "C1", "mean": -0.02, "tensor": [[-0.02, -0.06, -0.02], [0.02, -0.11, -0.07], [-0.03, -0.14, 0.06]]}, {"site": "C2", "mean": 0.44, "tensor": [[0.7, 0.01, 0.16], [-0.06, 0.43, 0.12], [0.13, 0.16, 0.17]]}, {"site": "C3", "mean": 0.33, "tensor": [[0.17, 0.21, -0.02], [0.18, 0.71, 0.26], [-0.03, 0.22, 0.11]]}, {"site": "N1", "mean": -0.55, "tensor": [[-0.79, 0.09, -0.04], [0.47, -0.51, 0.03], [0.04, -0.05, -0.37]]}, {"site": "N2", "mean": -0.59, "tensor": [[-0.44, 0.33, 0.05], [0.12, -0.92, -0.15], [0.02, -0.09, -0.41]]}, {"site": "N3", "mean": -0.88, "tensor": [[-1.04, 0.28, -0.08], [0.15, -1.1, -0.28], [-0.13, -0.2, -0.5]]}, {"site": "H1", "mean": 0.05, "tensor": [[0, 0.1, 0.1], [0, 0.07, 0.04], [0.1, -0.05, 0.07]]}, {"site": "H2", "mean": 0.01, "tensor": [[0.12, -0.08, 0.03], [-0.08, -0.07, 0.17], [-0.01, 0.05, -0.01]]}, {"site": "H3", "mean": 0.05, "tensor": [[0.03, -0.05, 0.05], [0.01, 0.08, -0.16], [0.08, -0.08, 0.03]]}, {"site": "H4", "mean": 0.11, "tensor": [[0.04, 0.03, 0.06], [0.05, 0.14, -0.05], [0.06, -0.05, 0.16]]}]}, "structure": {"cell": {"a": 11.099, "b": 11.024, "c": 3.505}, "sites": [["Ag", "4a", 0.1149, 0.0998, 0], ["C", "4a", 0.0702, 0.6379, 0.345], ["C", "4a", 0.1316, 0.7443, 0.5128], ["C", "4a", 0.236, 0.3598, 0.2431], ["N", "4a", 0.0765, 0.8478, 0.5953], ["N", "4a", 0.1627, 0.9233, 0.7435], ["N", "4a", 0.25, 0.7473, 0.6023], ["H", "4a", 0.014, 0.3334, 0.7122], ["H", "4a", 0.0494, 0.5699, 0.5627], ["H", "4a", 0.1284, 0.5954, 0.1331], ["H", "4a", 0.1518, 0.3954, 0.347]], "relaxed_in": "r²SCAN+rVV10", "starting_structure": "a measured one from the Crystallography Open Database"}, "ground_state": {"method": "r²SCAN+rVV10", "program": "dft", "energy_above_hull_meV_per_atom": 216, "magnetic_order": "none"}, "notes_on_the_results": {"notes": ["The remaining notes are on the crystal's structure and ground state.", "Its volume ends 8% smaller and its cell's c ends 8% shorter than in the measured structure from which it began."]}, "run_times": {"this_property": ["HSE06 single point (44 atoms, 6 k-points): 39 s on 16 vCPUs (Intel Xeon).", "HSE06 DFPT permittivity and Born charges with their ground state (44 atoms, 6 k-points, further k-points of its own for the field's response): 68 s on 16 vCPUs (AMD EPYC).", "Together these used 29 vCPU-minutes."]}}